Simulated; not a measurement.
{"formula": "Ag", "space_group": "Fm-3m", "property": "dilute substitutional solute", "of": {"solute": "W"}, "method": {"name": "r²SCAN supercell, relaxed in a fixed cell and corrected for its strain", "program": "dft", "known_error": "In pure non-magnetic metals, plain r²SCAN missed 22 measured heats of solution by 0.13 eV on average and up to 0.5, 32 changes of volume by 0.6 Å³ and up to 3.8, with transition metals' the worst, and 18 bindings with a vacancy by 0.07 eV and up to 0.2, and all three heats at saturation were 0.3 to 0.7 eV too high."}, "notes": ["One atom of W took the place of one of Ag in a supercell of 48 atoms that repeats every 10.1 Å, and the atoms were relaxed in the fixed cell.", "No site between the atoms was calculated. Each relaxation kept its starting symmetry, so a lower form with less would have been missed. Zero-point motion and the entropy of vibrations are left out."], "caution": "Some of these results are doubtful; see the notes after them.", "values": {"replaces": "Ag", "heat_of_solution_from_its_element_eV": 3.61, "heat_of_solution_at_saturation_eV": 3.61, "change_of_volume_Å3_per_solute_atom": -0.7, "solute_moment_μB": 1.9, "strongest_binding_with_a_neighbouring_vacancy_eV": -0.15}, "structure": {"cell": {"a": 4.105}, "sites": [["Ag", "4a", 0, 0, 0]], "relaxed_in": "r²SCAN", "starting_structure": "a measured one from the Crystallography Open Database"}, "ground_state": {"method": "r²SCAN", "program": "dft", "energy_above_hull_meV_per_atom": 0, "magnetic_order": "none"}, "notes_on_the_results": {"notes": ["Its heat of solution is 3.61 eV, counted from bcc W (space group Im-3m). None of the compounds of W that were calculated would form first, so the heat at saturation is the same. The higher that is, the less dissolves.", "Relaxing moves the nearest atoms: 12 Ag by 0.01 Å inwards on average. By the cell's stress and the host's bulk modulus, each atom of W would shrink the crystal by 0.7 Å³, or 4% of a mean atom's volume. The W has a moment of 1.89 μB. A real solute's may fluctuate or be screened, which this calculation can't show, and its size and heat depend on it. The cell has a net moment of 2.55 μB, along the solute's.", "Its binding energy with a vacancy of Ag at 2.90 Å is −0.15 eV, so they repel. There the W moves 0.02 Å towards the empty site. That is counted from the solute and the vacancy in cells of their own, with every cell corrected for its strain.", "With the vacancy, the cell has a net moment of 2.9 μB, which the real crystal may lack, and the binding energy is that of this magnetic state."]}, "run_times": {"this_property": ["Choice of a supercell: 3 s on 16 vCPUs (AMD EPYC).", "r²SCAN single point, 3 runs (1 atom, 8,640 k-points): 38 to 40 s each on 4 vCPUs (AMD EPYC), summing to 2.0 min.", "r²SCAN single point, 6 runs: from 77 s (47 atoms, 3×3×3 k-mesh, spin-polarised) to 6.3 min (48 atoms, 180 k-points, spin-polarised) on 16 vCPUs (AMD EPYC), summing to 16 min.", "r²SCAN single point (47 atoms, 180 k-points, spin-polarised): 8.5 min on 32 vCPUs (AMD EPYC).", "r²SCAN relaxation in a fixed cell, 8 runs (3×3×3 k-mesh): from 33 s (48 atoms, 3 steps) to 4.0 min (47 atoms, spin-polarised, 4 steps) on 16 vCPUs (AMD EPYC), summing to 12 min.", "Together these used 12 vCPU-hours.", "Its runs, timed or not, include those on the perfect crystal, but not any shared ones behind its elements' energies and its competing phases."]}}